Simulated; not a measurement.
{"formula": "Ba6Bi4O", "space_group": "P4/mnc", "property": "magnetic ground state among collinear orders", "method": {"name": "r²SCAN+rVV10", "program": "dft", "known_error": "On insulators without a U in our tests, it told rightly whether a magnet has a net moment or is an antiferromagnet in 124 of 135, missed measured ordered moments by 0.4 μB on average, and gave an order to 9 of 22 that really have none. Its competing phases and elements may have used any of our builds. Put on one zero, their energies agreed within 0.13 meV per atom in nine of ten, but about one magnetic run in fifty ended in another state."}, "notes": ["The moments are spins alone, and a site's is that within a sphere whose radius is about 0.4 of its atom's shortest bond.", "The values with spin–orbit coupling rest on a further run, with no atom moved and the spins started along c. All the others leave it out.", "The ground state's band edges weren't searched for again with spin–orbit coupling, so its gap with that may be too wide. The ground state's two gaps alone don't show whether spin–orbit coupling has inverted the bands.", "Without spin–orbit coupling, the gap in r²SCAN+rVV10 of a compound of Pb, Bi or Po can be far wider than the real one, as it is in PbTe and Bi₂Te₃.", "With spin–orbit coupling a gap in r²SCAN+rVV10 is usually too narrow, unless the bands are inverted, so it needn't be nearer the real one than the gap without."], "caution": "Some of these results are doubtful; see the notes after them.", "structure": {"cell": {"a": 9.24, "c": 10.032}, "sites": [["Ba", "4e", 0, 0, 0.2407], ["Ba", "8h", 0.1363, 0.3126, 0], ["Bi", "8g", 0.1352, 0.6352, 0.25], ["O", "2a", 0, 0, 0]], "relaxed_in": "r²SCAN+rVV10", "starting_structure": "a calculated one from the Alexandria database"}, "values": {"magnetic_order": "antiferromagnetic", "kind_of_order_is_decided_in_this_method": true, "net_moment_μB_per_formula_unit": 0.0, "site_moments_μB": {"Bi": [0.19, -0.19]}, "with_spin_orbit": {"sizes_of_spin_moments_μB": {"Bi": 0.15}}, "without_it_on_the_same_k_points": {"sizes_of_spin_moments_μB": {"Bi": 0.19}}, "list_of_orders": [{"order": "the ground state's order (spins opposed in half of the Bi–Bi pairs at 5.02 Å and half at 5.09 Å)", "energy_meV_per_magnetic_atom": -6.9}, {"order": "spins opposed in none of the Bi–Bi pairs at 5.02 Å and half at 5.09 Å", "energy_meV_per_magnetic_atom": -6.5}, {"order": "spins opposed in all of the Bi–Bi pairs at 5.02 Å and half at 5.09 Å", "energy_meV_per_magnetic_atom": -6.5}, {"order": "spins opposed in all of the Bi–Bi pairs at 5.02 Å and none at 5.09 Å", "energy_meV_per_magnetic_atom": -0.6}, {"order": "parallel spins", "energy_meV_per_magnetic_atom": 0}]}, "ground_state": {"method": "r²SCAN+rVV10", "program": "dft", "energy_above_hull_meV_per_atom": 102}, "notes_on_the_results": {"notes": ["By their coarse meshes of k-points, the list's energies can be several meV off.", "Spins are parallel out to 3.53 Å, and opposed in half of the Bi–Bi pairs at 5.02 Å and in half at 5.08 Å.", "This is the lowest state found from 33 collinear starts. The list's distances and energies, per Bi, are from rougher runs with fewer k-points, on the structure relaxed from parallel spins. With the two compared states relaxed and with the full k-points, this state lies 7.5 meV per Bi below parallel spins. The list leaves out further states, from +0.3 up."]}}